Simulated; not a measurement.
{"formula": "SrCaCu2Zn2", "space_group": "P-3m1", "property": "relaxed structure and formation energy", "method": {"name": "r²SCAN", "program": "our DFT code", "known_error": "On alloys and other crystals with few anions or none in our tests, it missed measured formation enthalpies by 0.05 eV per atom and volumes by 1.5% on average. Its competing phases and elements may have used any of our builds. Put on one zero, their energies agreed within 0.13 meV per atom in nine of ten, but about one magnetic run in fifty ended in another state."}, "notes": ["A learned potential took the relaxation's first steps, and DFT finished it. No distortion of lower symmetry was looked for, except any that an order of spins or orbitals brings, so the crystal may be unstable against one.", "The hull is built from a list of measured and predicted phases of these elements, in the same method. Most of those were relaxed by a learned potential and then loosely by DFT, which in a few left the potential's cell as it was.", "In our tests the cohesive energies of 22 transition metals missed by 0.4 eV per atom on average, and a compound carries its elements' errors in proportion.", "The states at the Fermi level are averaged over about 0.1 eV.", "The formation energy is relative to fcc Sr (ferromagnetic in r²SCAN, unlike the real metal; the moments lower that metal by about 8 meV per Sr atom), fcc Ca, fcc Cu and hcp Zn.", "Our list of phases has no other structure of this formula, so none was compared."], "structure": {"cell": {"a": 4.311, "c": 8.196}, "sites": [["Sr", "1a", 0, 0, 0], ["Ca", "1b", 0, 0, 0.5], ["Cu", "2d", "1/3", "2/3", 0.2727], ["Zn", "2d", "1/3", "2/3", 0.7281]], "relaxed_in": "r²SCAN", "before_relaxation": {"source": "a calculated one from the Alexandria database", "space_group": "P-3m1", "cell": {"a": 4.416, "c": 7.98}, "sites": [["Sr", "1a", 0, 0, 0], ["Ca", "1b", 0, 0, 0.5], ["Cu", "2d", "1/3", "2/3", 0.2748], ["Zn", "2d", "1/3", "2/3", 0.7261]]}}, "values": {"formation_energy_eV_per_atom": -0.166, "energy_above_hull_meV_per_atom": 35, "cohesive_energy_eV_per_atom": 2.6, "band_gap_eV": 0.0, "states_at_fermi_level_per_eV_per_atom": 0.51, "unenhanced_sommerfeld_coefficient_mJ_per_K2_per_mol_of_atoms": 1.2, "density_g_per_cm3": 4.85, "volume_Å3_per_atom": 21.98, "magnetic_order": "none", "dimensions_of_bonding": 3, "is_polar": false, "nearest_neighbours_Å": {"Cu–Zn": 2.49, "Ca–Cu": 3.11, "Sr–Zn": 3.34}, "neighbours": {"Sr": "6 Zn at 3.34 Å and 6 Cu at 3.35 Å", "Ca": "6 Cu at 3.11 Å and 6 Zn at 3.11 Å", "Cu": "3 Zn at 2.49 Å, 3 Ca at 3.11 Å and 3 Sr at 3.35 Å", "Zn": "3 Cu at 2.49 Å, 3 Ca at 3.11 Å and 3 Sr at 3.34 Å"}, "lowest_mixture_of_other_formulas": [{"formula": "CaZn2", "space_group": "Imma", "share_of_atoms": 0.429, "formation_energy_eV_per_atom": -0.318, "structure_is_from": "the Materials Project"}, {"formula": "SrCu", "space_group": "P6_3/mmc", "share_of_atoms": 0.238, "formation_energy_eV_per_atom": -0.076, "structure_is_from": "the Materials Project"}, {"formula": "SrCu2Zn", "space_group": "R-3m", "share_of_atoms": 0.191, "formation_energy_eV_per_atom": -0.161, "structure_is_from": "OQMD"}, {"formula": "CaCu5", "space_group": "P6/mmm", "share_of_atoms": 0.143, "formation_energy_eV_per_atom": -0.115, "structure_is_from": "the Materials Project"}], "energy_above_that_mixture_meV_per_atom": 35}, "repeats": [{"of": "relaxation and ground state", "report": ["VASP relaxed SrCaCu₂Zn₂ again in r²SCAN, from our DFT code's structure but with its own starting spins, with VASP's own PAW files and energies of the elements. Our DFT code's values are in brackets.", "It has space group P-3m1, with a = 4.325 Å (4.311 Å), c = 8.085 Å (8.196 Å), and no atom shifted by more than 0.018 Å within the cell.", "Formation energy: −0.167 eV per atom (−0.166).", "Volume: 21.83 Å³ per atom (21.98).", "Gap: 0.00 eV (0.00)."], "run_times": {"this_calculation": ["The learned potential PET-OMat, finite-difference Hessian to precondition DFT's relaxation (6 atoms): 9 s on 4 vCPUs (AMD EPYC)."]}}], "notes_on_the_results": {"notes": ["No lower state came from starting with parallel spins. The first, coarse run had moments, which died in the relaxation."]}, "run_times": {"relaxation_and_ground_state": ["The learned potential PET-MAD, first guess at the structure, which DFT may not use (6 atoms): 18 s on 4 vCPUs (AMD EPYC).", "Our DFT code, r²SCAN single point, 5 runs (6 atoms): from 7 s (81 k-points, spin-polarised) to 15 s (972 k-points) on 4 vCPUs (AMD EPYC), summing to 52 s.", "Our DFT code, r²SCAN relaxation, 3 runs (6 atoms): from 11 s (972 k-points, 5 steps) to 16 s (375 k-points, spin-polarised, 7 steps) on 16 vCPUs (AMD EPYC), summing to 42 s.", "Our DFT code, r²SCAN single point with band energies (6 atoms, 405 k-points, bands at 208 k-points): 15 s on 4 vCPUs (AMD EPYC).", "Together these used 17 vCPU-minutes."]}}